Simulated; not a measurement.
{"fragment": "CH2N(CH2)CH2C(CH2)O", "formula": "C5H8NO", "face": "Cu(111)", "about": "Part of a network of reactions for the thermal atomic layer deposition of Cu on itself. The slab was cut from the crystal at rev-vdW-DF2's lattice (a = 3.608 Å), and is 6.2 Å thick, with its lowest 50% of atoms held. In rev-vdW-DF2's tests of this slab with Cl, CO and an adatom, a finer k-mesh than the energies' moved an energy of adsorption by up to 0.02 eV (1.4%), a wider cell (where the site was the same) by 0.03 eV (2.2%), and more held layers by 0.04 eV (3.0%), where the percentages are of those energies' mean size.", "method": "Plane-wave PAW DFT. rev-vdW-DF2 made the structures and vibrations, from starts that learned potentials proposed, and r²SCAN+rVV10, optB88-vdW and RPBE are single points on those structures. optB88-vdW is close kin to rev-vdW-DF2, so their agreement shows little, and RPBE has no dispersion, so it binds large fragments too weakly. A star marks what is adsorbed. Each fragment is alone in its cell on a clean face, where a film that grows is crowded and rough. Energies are electronic, with no zero-point energy unless they say so. The slab is Cu64, with its lowest 32 atoms held, in a cell of 0.90 nm² by 25 Å, with a dipole correction. Its k-mesh is 2×2 shifted for structures and 4×4 shifted for energies, which are extrapolated from a Gaussian smearing of 0.2 eV. Each energy had a search for lower electronic states. rev-vdW-DF2's also tested for a magnet, and the other methods have spin only where it found one. Free molecules and solids were relaxed in rev-vdW-DF2 too, in cells and meshes of their own, and each method has one cutoff for them and the slab. Atoms count as bonded within 1.22 times the sum of their covalent radii plus 0.1 Å, and hollows of different stacking aren't told apart. Wavenumbers are with the slab held still, so by the reduced mass the stretch of a bond to one of its atoms is too low, by up to about half where that atom is much the lighter.", "search": "The learned potential PET-MAD relaxed 112 starts, which were made by docking it at random sites. It then tried 96 changes to the lowest. Another learned potential relaxed 144 more starts. DFT relaxed 5 of the proposed structures.", "known_errors": ["Against 9 binding energies of H, O and small molecules on Ru, Rh and Ir, derived from measurements, the mean absolute error was 0.33 eV (29% of the mean size) in rev-vdW-DF2, 0.49 (43%) in r²SCAN+rVV10, 0.33 (29%) in optB88-vdW and 0.29 (25%) in RPBE. In rev-vdW-DF2, all of them were too strong. RPBE's error is mostly that of NH₃ and two alkanes, which it binds too weakly or not at all. In rev-vdW-DF2, 7 differences between them of over 0.2 eV (0.61 on average) were 25% off, and 100% had the right sign. So rev-vdW-DF2 missed our pass mark (0.2 eV and 25%, with differences under 50% off and 85% right in sign). Trends between faces are barely tested. No measured case had a halogen, a precursor or a large ligand, or was on Mo or a compound.", "A random 75 early fragments were searched again, about three times as hard and from another seed. In rev-vdW-DF2 that found a state over 0.1 eV lower (3% of a mean formation energy) in 6 of them, by at most 0.8 eV. The larger ones among them had had about 50 to 65 starts on PET-MAD, where later ones have 112."], "first_starts_that_became_something_else_on_PET-MAD": {"cyclo[CH2CH2N(CH2C(CH2)(O))]*": 4, "cyclo[C(O)CH2CH2N(CH2)CH2]*": 2}, "formation_energy_eV": {"reaction": "5 CH4(g) + H2O(g) + NH3(g) → CH2N(CH2)CH2C(CH2)O* + 8.5 H2(g)", "rev-vdW-DF2": 6.75, "r²SCAN+rVV10": 7.18, "optB88-vdW": 6.56, "RPBE": 9.28, "range": "2.72 eV, 37% of their mean size (0.62 eV without RPBE)", "signs": "agree"}, "in_rev-vdW-DF2": {"bonded": "O to 3 Cu; C to 1 Cu (×2)", "bonds_to_the_slab_Å": {"O5–Cu(s)": [2.03, 2.09, 2.13], "C10–Cu(s)": [2.14], "C13–Cu(s)": [2.17]}, "own_bonds_Å": {"C1–C4": 1.34, "C4–O5": 1.35, "C4–C6": 1.5, "C6–N9": 1.48, "N9–C10": 1.39, "N9–C13": 1.38}, "bader_charge_e": -0.62, "bader_charges_e": {"C1": -0.05, "C4": 0.53, "O5": -1.15, "C6": 0.31, "N9": -1.09, "C10": 0.26, "C13": 0.27}, "work_function_eV": {"clean": 5.02, "with_it": 3.9}, "d_band_centre_of_the_bonded_atoms_when_clean_eV": -2.44, "largest_move_of_a_slab_atom_Å": 0.17, "wavenumbers_cm-1": "60 76 87 145 178 181 210 244 266 378 412 446 456 521 586 617 691 696 763 808 851 885 897 947 974 1042 1099 1195 1242 1266 1309 1368 1381 1403 1419 1449 1620 2909 2969 3002 3008 3062 3097 3105 3158", "poses_and_their_eV_above_it_on_the_structures_mesh": [["O to 3 Cu; C to 1 Cu (×2)", 0.0], ["O to 3 Cu; C to 1 Cu", 0.11], ["C to 2 Cu; O to 1 Cu; C to 1 Cu (×2)", 0.12], ["C to 1 Cu (×3); O to 1 Cu; N to 1 Cu", 0.17], ["C to 1 Cu (×2); O to 1 Cu; N to 1 Cu; C to 2 Cu", 0.18]], "structure_Å": "C1 0.00 0.00 3.60; H2 -0.97 -0.38 3.27; H3 0.23 -0.01 4.66; C4 0.89 0.48 2.71; O5 0.67 0.51 1.38; C6 2.21 1.07 3.11; H7 2.28 2.10 2.71; H8 2.30 1.11 4.21; N9 3.38 0.33 2.59; C10 4.51 1.08 2.27; H11 5.45 0.53 2.40; H12 4.51 2.07 2.71; C13 3.28 -1.01 2.28; H14 4.22 -1.56 2.42; H15 2.39 -1.49 2.70; Cu(s) -0.80 1.26 0.03; Cu(s) 0.51 -1.07 0.01; Cu(s) 1.88 1.29 -0.05; Cu(s) 4.43 1.30 0.15; Cu(s) 3.10 -1.08 0.13"}, "run_times": ["a search for a fragment's poses with the learned potential PET-MAD (79 atoms): 631 s on 16 vCPUs (AMD EPYC).", "relaxations with a learned potential, and not DFT (79 atoms): 33 s on one shared H100.", "rev-vdW-DF2 relaxation of a slab, 6 runs (64 to 79 atoms): 33 to 210 s each on 16 vCPUs (AMD EPYC, Intel Xeon).", "rev-vdW-DF2 single point on a slab, with a search for lower electronic states, 3 runs (64 to 79 atoms): 22 to 583 s each on 16 vCPUs (AMD EPYC, Intel Xeon).", "r²SCAN+rVV10 single point on a slab, with a search for lower electronic states, 2 runs (64 to 79 atoms): 210 to 283 s each on 16 vCPUs (AMD EPYC, Intel Xeon).", "optB88-vdW single point on a slab, with a search for lower electronic states, 2 runs (64 to 79 atoms): 73 to 219 s each on 16 vCPUs (Intel Xeon).", "RPBE single point on a slab, with a search for lower electronic states, 2 runs (64 to 79 atoms): 50 to 170 s each on 16 vCPUs (AMD EPYC, Intel Xeon).", "rev-vdW-DF2 force constants of an adsorbate by finite differences in the DFT code, 3 runs (79 atoms): 436 to 973 s each on 16 vCPUs (AMD EPYC)."]}